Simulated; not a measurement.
{"formula": "Pd2HfIn", "space_group": "Fm-3m", "property": "the formation energy and the cohesive energy", "method": {"name": "the RPA on formation and cohesion, starting from the crystal as relaxed in r²SCAN", "program": "VASP 6.6.1", "as_run": ["VASP calculated the energy by the RPA, with exact exchange, on r²SCAN's orbitals, for the structure that r²SCAN relaxed, and moved no atom."], "by_quantity": ["formation energy: RPA; from fcc In", "cohesive energy: RPA"], "in_general": "Exact exchange plus correlation in the random-phase approximation (RPA), on r²SCAN's orbitals, for the relaxed crystal, its elements and most free atoms, without vibrations. It takes metals and magnets. In our tests it missed 41 measured formation enthalpies by 0.05 eV per atom on average, and r²SCAN by 0.07. Twelve light insulators' cohesive energies were 0.1 to 0.4 eV per atom below the measurements in Goldzak et al. (2022). VASP gives the exchange and correlation energies. In a second check, our DFT code repeats them for the crystal and most elements, but no free atom. Our own scripts combine and extrapolate runs with several cutoffs, k-meshes, boxes and frozen cores.", "caveats": ["The error is judged from the changes with the k-mesh and from tests against a second program. The cohesive energy's error also has an allowance for the free atoms, which is largest, and partly a guess, for an open d shell. Both errors leave out the RPA's own error.", "The RPA's orbitals, r²SCAN's and not PBEsol's, were chosen here partly because they matched measured energies and volumes slightly better, in tests that may have included this crystal."]}, "notes": ["VASP calculated the energy by the RPA, with exact exchange, on r²SCAN's orbitals, for the structure that r²SCAN relaxed, and moved no atom.", "The exact exchange has a correction for the frozen outer core of In, from separate runs with and without those shells in the valence.", "The error is judged from the changes with the k-mesh and from tests against a second program. The cohesive energy's error also has an allowance for the free atoms, which is largest, and partly a guess, for an open d shell. Both errors leave out the RPA's own error. The calculations went as far as 125 k-points for Pd₂HfIn, with reduced cutoffs on the finest mesh."], "structure": {"cell": {"a": 6.546}, "sites": [["Pd", "8c", 0.25, 0.25, 0.25], ["Hf", "4a", 0, 0, 0], ["In", "4b", 0.5, 0.5, 0.5]], "relaxed_in": "r²SCAN", "starting_structure": "a calculated one from the Materials Cloud three-dimensional crystals database, as copied in the data set Massive Atomic Diversity"}, "values": {"formation_energy_by_the_RPA_in_eV_per_atom": "-0.75 (from fcc In)", "cohesive_energy_by_the_RPA_in_eV_per_atom": 4.74}, "notes_on_the_results": {"notes": ["Formation energy by the RPA: −0.75 ± 0.03 eV per atom, from fcc Pd (space group Fm-3m), hcp Hf (space group P6_3/mmc) and fcc In (space group Fm-3m), whose energies were found beforehand. Solid Pd, Hf and In are as r²SCAN+rVV10 relaxed them.", "r²SCAN itself gives a formation energy of −0.732 eV per atom, from tetragonal In (space group I4/mmm). From the RPA's forms of the elements, without the false moments that it gives metallic Pd, it would give about −0.74.", "Cohesive energy by the RPA: 4.74 ± 0.10 eV per atom, from free atoms, without zero-point motion. For comparison, it gives 3.57 for fcc Pd, 6.3 ± 0.3 for hcp Hf and 2.47 for fcc In, in eV per atom.", "r²SCAN itself gives a cohesive energy of 4.97 eV per atom. On the same structure as the RPA, exact exchange alone gives 1.5 eV per atom. All of these leave out spin–orbit coupling, which lowers a free atom of Hf or In, whose shell is open. That alone would make a measured cohesive energy lower."], "on_the_method": {"uncertainty_of_the_calculation": {"formation energy": "0.03 eV per atom", "cohesive energy": "0.1 eV per atom"}}}, "run_times": {"this_calculation": ["Choice of k-meshes: 1 s on 4 vCPUs (AMD EPYC).", "VASP, r²SCAN ground state (4 atoms, 18×18×18 k-mesh): 2.1 min on 16 vCPUs (Intel Xeon).", "VASP, RPA@r²SCAN total energy with its ground state (4 atoms, 3×3×3 k-mesh, 460 eV cutoff, all bands, 307 eV response cutoff): 7.7 min on 32 vCPUs (Intel Xeon).", "VASP, EXX@r²SCAN energy with its ground state, 2 runs (4 atoms, 3×3×3 k-mesh): 22 s each on 16 vCPUs (AMD EPYC).", "VASP, RPA@r²SCAN total energy at reduced cutoffs with its ground state, 2 runs (4 atoms, 380 eV cutoff, bands to 207 eV, 141 eV response cutoff): 1.7 min (3×3×3 k-mesh) and 4.6 min (4×4×4 k-mesh) on 16 vCPUs (Intel Xeon).", "VASP, RPA@r²SCAN total energy at reduced cutoffs with its ground state (4 atoms, 5×5×5 k-mesh, 380 eV cutoff, bands to 207 eV, 141 eV response cutoff): 7.2 min on 32 vCPUs (Intel Xeon).", "Together these used 10 vCPU-hours."]}}